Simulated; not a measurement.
{"material": "amorphous In₅₄Sn₂₅Zn₂₁ oxide", "nominal_atomic_percent": {"In": 21.43, "O": 60.32, "Sn": 9.92, "Zn": 8.33}, "how_its_cells_were_made": "The learned potential PET-MAD-S 1.6 cooled 6 melts of about 101 atoms (starting temperature 3300 to 4200 K) at 82 to 230 K/ps, with its pressure corrected to DFT's, to 45% of their starting temperature, and then to 300 K in a few ps. VASP, in r²SCAN+rVV10 without spin, then relaxed each glass's atoms and volume at 0 K. Springs kept the hot anions from pairing. So fast a quench leaves more disorder than a real glass has, and the composition may really crystallise or unmix.", "cell": "Number 4 of 6. One cell's values scatter about the glass's.", "atoms_in_the_cell": {"In": 22, "O": 62, "Sn": 10, "Zn": 9}, "structure": {"method": "A learned potential's quench, last relaxed in r²SCAN+rVV10 by our DFT code.", "cubic_cell_side_angstrom": 10.99, "positions_angstrom": {"In": [[9.09, 5.31, 8.2], [2.02, 9.73, 0.81], [3.02, 7.02, 10.41], [2.52, 7.37, 4.58], [7.09, 7.79, 5.8], [2.1, 9.33, 7.52], [7.08, 2.48, 7.63], [9.7, 10.43, 1.14], [4.92, 4.74, 9.08], [3.51, 10.5, 3.75], [3.48, 1.43, 6.61], [4.71, 8.02, 2.14], [10.48, 8.05, 9.52], [0.32, 10.27, 4.39], [9.93, 3.75, 2.73], [3.47, 1.98, 0.51], [10.58, 2.63, 5.93], [5.47, 2.16, 4.01], [6.41, 3.08, 0.59], [3.8, 4.83, 2.18], [0.75, 7.04, 1.86], [10.64, 7.12, 5.7]], "O": [[5.0, 6.71, 9.6], [9.66, 8.61, 4.63], [2.81, 6.61, 1.62], [10.04, 0.59, 5.82], [7.89, 9.64, 2.01], [1.89, 5.25, 9.93], [8.26, 0.82, 0.22], [4.56, 3.82, 10.87], [4.09, 9.62, 8.01], [9.04, 9.3, 10.31], [3.65, 1.46, 2.67], [6.96, 7.37, 3.78], [6.14, 4.34, 7.46], [10.83, 6.56, 8.0], [7.42, 10.06, 5.14], [4.11, 3.0, 5.39], [0.72, 6.53, 3.84], [8.03, 4.13, 1.38], [5.47, 1.27, 0.32], [8.9, 3.59, 7.01], [0.96, 3.85, 6.83], [1.6, 6.25, 6.08], [8.65, 6.65, 9.74], [5.54, 3.64, 2.47], [1.85, 2.5, 10.09], [5.29, 1.23, 7.8], [2.26, 3.52, 1.58], [7.99, 6.87, 1.4], [4.09, 8.46, 4.1], [10.81, 5.26, 1.28], [3.46, 5.34, 4.3], [6.34, 9.67, 10.62], [9.04, 2.74, 4.35], [8.91, 5.44, 3.61], [1.08, 7.98, 10.9], [1.94, 0.59, 7.64], [8.67, 6.39, 6.33], [5.22, 6.82, 6.3], [2.96, 0.15, 10.44], [7.89, 0.41, 7.9], [3.8, 8.74, 0.3], [5.0, 10.05, 2.29], [10.31, 1.43, 8.96], [0.64, 3.31, 4.04], [3.51, 4.72, 7.54], [1.78, 9.53, 2.85], [10.28, 8.49, 1.88], [6.95, 1.65, 5.62], [6.44, 4.64, 4.67], [1.94, 0.69, 4.76], [7.5, 3.11, 9.68], [4.68, 0.21, 5.33], [10.11, 4.2, 9.85], [5.42, 6.15, 1.81], [9.91, 0.23, 3.13], [1.24, 8.85, 5.69], [2.48, 7.4, 8.38], [0.48, 0.01, 0.26], [6.6, 8.93, 7.47], [10.49, 2.6, 0.97], [6.99, 1.19, 2.89], [0.23, 9.8, 8.49]], "Sn": [[1.16, 0.72, 9.48], [6.22, 10.76, 6.64], [0.87, 3.95, 0.09], [4.81, 4.9, 5.9], [8.38, 0.75, 4.38], [6.49, 10.9, 1.36], [1.67, 5.52, 7.91], [9.26, 2.4, 10.36], [7.0, 5.43, 2.8], [8.67, 8.05, 2.96]], "Zn": [[7.54, 8.01, 10.81], [4.9, 7.81, 7.96], [1.65, 4.65, 4.94], [8.26, 4.54, 5.35], [4.53, 10.02, 9.86], [9.05, 5.54, 0.33], [2.04, 2.17, 3.44], [7.72, 10.53, 9.56], [9.8, 10.96, 7.65]]}}, "density": {"method": "The volume that VASP's r²SCAN+rVV10 gave after the learned potential's quench.", "known_error": "It was 4% from the measured density (root mean square) in 45 oxide glasses and dense films.", "g_per_cm3": 6.62}, "thermal_conductivity": {"method": "Calculated by the harmonic theory of Allen and Feldman, in r²SCAN+rVV10 without spin, by our plane-wave PAW DFT code. That relaxed the cell's atoms again at its volume, to 0.003 eV/Å, and found its force constants by perturbation theory, at 500 eV and Γ. They were interpolated to 4×4×4 wavevectors, with the long-ranged forces of the Born charges. A mode's diffusivity sums its couplings to the others by the heat flux, and we gave that sum's delta function a Gaussian's standard deviation of 0.99 meV, which is four spacings of the lower half of the modes. The modes have Bose–Einstein statistics, and the structure is frozen at every temperature. Anharmonicity, the long free paths of sound waves, any electrons' heat and a film's interfaces are left out.", "known_error": "It usually reads low, and it failed its check on films. For about 55 bulk oxide glasses at room temperature, it gave a median 0.8 of the measured value, and 0.65 to 1.1 for eight in ten. About a quarter of those were measured as diffusivities, which we multiplied by our own heat capacities. For 19 oxide and nitride films the median was 0.8 too, but that range was 0.5 to 1.6, and it predicted the changes between one laboratory's films no better than assuming none. In–Zn and In–Ga–Zn oxides read 0.45 to 0.75, and no oxide of Hf or Zr could be checked. Other temperatures are nearly unchecked, and the cold values can be much lower still, as Si₃N₄'s was at 100 K.", "at_300_k_w_per_m_k": 0.771, "along_x_y_and_z_at_300_k_w_per_m_k": [0.798, 0.766, 0.75], "by_temperature_w_per_m_k": {"100 K": 0.419, "150 K": 0.559, "200 K": 0.657, "250 K": 0.725, "300 K": 0.771, "400 K": 0.827, "500 K": 0.857, "600 K": 0.875}}, "dielectric_response": {"method": "Perturbation theory in r²SCAN+rVV10 by our DFT code, on a shifted 2×2×2 mesh, with the ions' part from the harmonic modes at Γ. One soft mode can dominate that part in a cell.", "known_error": "These weren't themselves checked against measurements. In 356 oxide cells both constants were a median 2% above those of a method in VASP, whose static constant erred by about 25% against measured oxides. That one was 1.6 to 1.8 times too high for five of nine films with much La or Zr, and only 0.4 to 0.6 of the four highest measured constants, those of Nb₂O₅, SrTa₂O₆, LaLuO₃ and a bismuth borate.", "electronic_dielectric_constant": 4.42, "static_dielectric_constant": 15.0, "mean_born_charges_e": {"In": 3.24, "O": -2.12, "Sn": 4.09, "Zn": 2.14}}, "notes_on_the_results": {"remarks": ["3 of the 6 melts showed Bragg peaks at first, and ended amorphous only when cooled again, faster."]}, "run_times": ["r²SCAN+rVV10 relaxation, perturbation theory with a field and Allen–Feldman sums in our DFT code (103 atoms): 775 s on 16 vCPUs (AMD EPYC)."]}